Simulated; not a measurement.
{"formula": "La2Si4CN6", "space_group": "Pnma", "property": "Bader charges", "method": {"name": "r²SCAN, with Bader's analysis of the density", "program": "our DFT code", "known_error": "In our tests on over 100 crystals, our DFT code's and VASP's mean charges of an element differed by 0.01 e in the median, and by about 0.3 e at most, in perchlorates, where our DFT code's match a calculation with all the electrons."}, "notes": ["A Bader charge is not an oxidation state: in a salt it's usually smaller, and in an alloy it also counts how the atoms share the space.", "Our own script averages the atoms' charges, and gives any maximum of the density on a bond between two like atoms of a non-metal or metalloid to those atoms.", "The remaining notes are on the crystal's structure and ground state.", "The gap in r²SCAN is typically 20 to 30% too narrow, by our tests."], "values": {"mean_charges_e": {"La": 2.02, "Si": 3.08, "C": -2.87, "N": -2.25}, "mean_basin_volumes_Å3": {"La": 18.7, "Si": 3.6, "C": 18.2, "N": 15.2}}, "structure": {"cell": {"a": 10.179, "b": 6.014, "c": 10.551}, "sites": [["La", "4c", 0.05, 0.25, 0.1047], ["La", "4c", 0.4089, 0.25, 0.0612], ["Si", "4c", 0.0172, 0.25, 0.7399], ["Si", "4c", 0.2972, 0.25, 0.5758], ["Si", "8d", 0.2275, 0.0037, 0.3305], ["C", "4c", 0.2047, 0.25, 0.7369], ["N", "4c", 0.2693, 0.25, 0.2545], ["N", "4c", 0.4648, 0.25, 0.6069], ["N", "8d", 0.0548, 0.5206, 0.3335], ["N", "8d", 0.2225, 0.51, 0.9871]], "relaxed_in": "r²SCAN", "starting_structure": "a calculated one from the Materials Project"}, "ground_state": {"method": "r²SCAN", "program": "our DFT code", "energy_above_hull_meV_per_atom": 0, "magnetic_order": "none"}, "run_times": {"this_property": ["Our DFT code, r²SCAN single point with Bader charges (52 atoms, 60 k-points): 47 s on 16 vCPUs (AMD EPYC)."]}}